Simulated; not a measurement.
{"formula": "Pb4SnSe5", "space_group": "R-3m", "property": "Bader charges", "method": {"name": "r²SCAN+rVV10, with Bader's analysis of the density", "program": "our DFT code", "known_error": "In our tests on over 100 crystals, our DFT code's and VASP's mean charges of an element differed by 0.01 e in the median, and by about 0.3 e at most, in perchlorates, where our DFT code's match a calculation with all the electrons."}, "notes": ["A Bader charge is not an oxidation state: in a salt it's usually smaller, and in an alloy it also counts how the atoms share the space.", "Our own script averages the atoms' charges, and gives any maximum of the density on a bond between two like atoms of a non-metal or metalloid to those atoms.", "The values leave out spin–orbit coupling.", "The remaining notes are on the crystal's structure and ground state.", "The ground state's two gaps alone don't show whether spin–orbit coupling has inverted the bands.", "Without spin–orbit coupling, the gap in r²SCAN+rVV10 of a compound of Pb, Bi or Po can be far wider than the real one, as it is in PbTe and Bi₂Te₃.", "With spin–orbit coupling a gap in r²SCAN+rVV10 is usually too narrow, unless the bands are inverted, so it needn't be nearer the real one than the gap without."], "values": {"mean_charges_e": {"Pb": 0.94, "Sn": 0.95, "Se": -0.94}, "mean_basin_volumes_Å3": {"Pb": 25.7, "Sn": 23.8, "Se": 31.8}}, "structure": {"cell": {"a": 4.319, "c": 52.948}, "sites": [["Pb", "6c", 0, 0, 0.2004], ["Pb", "6c", 0, 0, 0.399], ["Sn", "3a", 0, 0, 0], ["Se", "3b", 0, 0, 0.5], ["Se", "6c", 0, 0, 0.0993], ["Se", "6c", 0, 0, 0.3016]], "relaxed_in": "r²SCAN+rVV10", "starting_structure": "a calculated one from the Materials Project"}, "ground_state": {"method": "r²SCAN+rVV10", "program": "our DFT code", "energy_above_hull_meV_per_atom": 10, "magnetic_order": "none"}, "run_times": {"this_property": ["Our DFT code, r²SCAN+rVV10 single point with Bader charges (10 atoms, 169 k-points): 42 s on 4 vCPUs (Intel Xeon)."]}}